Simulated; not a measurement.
{"formula": "Ta2RuAu", "space_group": "I4/mmm", "property": "orbital make-up of the electronic states", "method": {"name": "r²SCAN, with Löwdin's projections of the states", "program": "our DFT code", "known_error": "In our tests on 61 crystals, our DFT code and VASP agreed within 0.05 eV on a centre and 1 point on a share nine times in ten, but another choice of orbitals often changes a share by 10 to 60% of itself, and typically moves a centre by 0.1 eV, or by 0.3 for an early metal's d and 0.7 for a metal's p."}, "notes": ["Our DFT code projects the states on free atoms' orbitals, made orthogonal by Löwdin's method, and our own script averages over energy, so counts and shares are approximate.", "A shell's centre is the mean energy of the middle 80% of its filled states, over all its element's atoms, and its marks are the means around their 10% and 90% points. Its count includes its share of the bonds, so a formally empty shell has one too.", "Energies are from the Fermi level, and states are counted down to −12 eV, or −17 for Ta 5d. A shell may have gaps between its marks, so its centre is a mean and needn't be a level. Weight in a distant band can pull a mark far out, and the centre too.", "Densities of states are of both spins, and are converged to about 5%, except beside narrow peaks and in dips. Those at the Fermi level are averaged over about 0.1 eV, so beside a steep edge they take in its tail.", "The rest of the states lies in shells that aren't named, such as most elements' outer s, or in no orbital, as between the atoms. Most metals' empty p shells aren't projected on, so their neighbours' counts and shares take in part of that weight.", "These states are calculated without spin–orbit coupling, which would split Au 5d and Ta 5d."], "values": {"filled_shells": {"Ta 5d": {"electrons_per_atom": 4.0, "centre_eV": -2.53, "lower_mark_eV": -6.2, "upper_mark_eV": -0.5}, "Ru 4d": {"electrons_per_atom": 7.3, "centre_eV": -2.57, "lower_mark_eV": -5.1, "upper_mark_eV": -1.0}, "Au 5d": {"electrons_per_atom": 9.4, "centre_eV": -5.99, "lower_mark_eV": -6.7, "upper_mark_eV": -3.5}}, "states_at_the_fermi_level_per_eV_per_atom": 0.68, "mean_states_per_eV_per_atom_in_ranges_from_the_fermi_level": {"−1.5 to 0 eV": 0.81, "−0.3 to 0 eV": 0.67, "0 to 0.3 eV": 0.61, "0 to 1.5 eV": 0.69}, "shares_at_the_fermi_level_percent": {"Ta 5d": 62, "Ru 4d": 21, "Au 5d": 3, "the rest": 13}, "states_at_the_fermi_level_per_eV_per_atom_of_its_element": {"Ta 5d": 0.85, "Ru 4d": 0.58, "Au 5d": 0.084}}, "structure": {"cell": {"a": 4.035, "c": 8}, "sites": [["Ta", "4d", 0, 0.5, 0.25], ["Ru", "2a", 0, 0, 0], ["Au", "2b", 0, 0, 0.5]], "relaxed_in": "r²SCAN", "starting_structure": "a calculated one from the Alexandria database"}, "ground_state": {"method": "r²SCAN", "program": "our DFT code", "energy_above_hull_meV_per_atom": 91, "magnetic_order": "none"}, "notes_on_the_results": {"notes": ["Within 1.5 eV of the Fermi level the density of states, per eV and atom and averaged over about 0.1 eV, is highest (1.35) at +1.45 eV. Within 1.5 eV of the Fermi level it is lowest (0.45) at +0.60 eV."]}, "run_times": {"this_property": ["Our DFT code, r²SCAN single point with density of states (4 atoms, 10×10×10 k-mesh, 18×18×18 k-mesh for the density of states): 24 s on 4 vCPUs (AMD EPYC)."]}}